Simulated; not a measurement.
{"formula": "C13H12ClNO2", "space_group": "P-1", "property": "band gap", "method": {"name": "HSE06, without phonons or spin–orbit coupling, but for the values that name the coupling", "program": "dft", "known_error": ""}, "notes": ["Coordinates of k are in the reciprocal axes of the conventional cell."], "structure": {"cell": {"a": 5.925, "b": 7.167, "c": 13.072, "alpha": 96.8, "beta": 90.3, "gamma": 95.97}, "sites": [["C", "2i", 0.0217, 0.3499, 0.2151], ["C", "2i", 0.0828, 0.295, 0.0321], ["C", "2i", 0.0878, 0.8652, 0.1609], ["C", "2i", 0.1099, 0.4077, 0.3222], ["C", "2i", 0.1378, 0.2232, 0.8484], ["C", "2i", 0.1451, 0.791, 0.9793], ["C", "2i", 0.1612, 0.3672, 0.1322], ["C", "2i", 0.2038, 0.7324, 0.8067], ["C", "2i", 0.2202, 0.3007, 0.9444], ["C", "2i", 0.227, 0.8726, 0.0776], ["C", "2i", 0.2461, 0.8697, 0.4472], ["C", "2i", 0.2795, 0.2296, 0.7542], ["C", "2i", 0.2967, 0.6668, 0.4338], ["H", "2i", 0.0645, 0.8776, 0.4382], ["H", "2i", 0.15, 0.9307, 0.2362], ["H", "2i", 0.2282, 0.3363, 0.708], ["H", "2i", 0.2121, 0.5869, 0.4909], ["H", "2i", 0.2564, 0.0945, 0.7051], ["H", "2i", 0.2968, 0.9343, 0.5247], ["H", "2i", 0.3348, 0.4307, 0.1445], ["H", "2i", 0.3362, 0.9514, 0.3918], ["H", "2i", 0.3947, 0.3641, 0.9544], ["H", "2i", 0.3974, 0.9453, 0.0849], ["H", "2i", 0.4596, 0.2638, 0.7734], ["H", "2i", 0.4785, 0.6521, 0.4361], ["O", "2i", 0.0929, 0.3058, 0.39], ["O", "2i", 0.2109, 0.5844, 0.332], ["N", "2i", 0.2857, 0.7977, 0.8974], ["Cl", "2i", 0.3973, 0.7377, 0.7058]], "relaxed_in": "r²SCAN+rVV10", "starting_structure": "a measured one from the Crystallography Open Database"}, "values": {"band_gap_eV": 3.78, "gap_type": "indirect, but nearly direct", "valence_top_at": "zone-boundary point k = (0.5, −0.5, 0.5)", "conduction_bottom_at": "zone-boundary point k = (0.5, 0, 0)", "least_direct_gap_eV": 3.79, "least_direct_gap_at": "zone-boundary point k = (0.5, 0, −0.5)", "band_gap_with_spin_orbit_eV": 3.78}, "ground_state": {"method": "r²SCAN+rVV10", "program": "dft", "energy_above_hull_meV_per_atom": 226, "band_gap_eV": 3.07, "magnetic_order": "none"}, "notes_on_the_results": {"notes": ["Spin–orbit coupling doesn't change the gap in r²SCAN on this structure, and so is taken not to change HSE06's.", "The remaining notes are on the crystal's structure and ground state.", "Its volume ends 6% smaller than in the measured structure from which it began. The calculation leaves out thermal and zero-point expansion."]}, "run_times": {"this_property": ["HSE06 single point with band energies (58 atoms, 12 k-points, bands at 7 k-points): 23 s on 16 vCPUs (AMD EPYC).", "r²SCAN single point, 2 runs (58 atoms): 8 s (18 k-points) and 11 s (80 k-points) on 16 vCPUs.", "r²SCAN single point with band energies, 3 runs (58 atoms, 18 k-points): from 9 s (bands at 48 k-points) to 21 s (bands at 30 k-points) on 16 vCPUs, summing to 44 s.", "r²SCAN+SOC single point with band energies (58 atoms, 18 k-points, with a search for the band edges over many further k-points): 17 s on 16 vCPUs (AMD EPYC).", "Together these used 27 vCPU-minutes.", "Of these, the runs added for a study of the band edges with spin–orbit coupling (methods run: r²SCAN, r²SCAN+SOC) used 21 vCPU-minutes.", "A calculation may also rest on runs that weren't added for it."]}}